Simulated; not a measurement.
{"formula": "Nb4GaC2S", "space_group": "P-6m2", "property": "orbital make-up of the electronic states", "method": {"name": "r²SCAN, with Löwdin's projections of the states", "program": "our DFT code", "known_error": "In our tests on 61 crystals, our DFT code and VASP agreed within 0.05 eV on a centre and 1 point on a share nine times in ten, but another choice of orbitals often changes a share by 10 to 60% of itself, and typically moves a centre by 0.1 eV, or by 0.3 for an early metal's d and 0.7 for a metal's p."}, "notes": ["Our DFT code projects the states on free atoms' orbitals, made orthogonal by Löwdin's method, and our own script averages over energy, so counts and shares are approximate.", "A shell's centre is the mean energy of the middle 80% of its filled states, over all its element's atoms, and its marks are the means around their 10% and 90% points. Its count includes its share of the bonds, so a formally empty shell has one too.", "Energies are from the Fermi level, and states are counted down to −17 eV. A shell may have gaps between its marks, so its centre is a mean and needn't be a level. Weight in a distant band can pull a mark far out, and the centre too.", "Densities of states are of both spins, and are converged to about 5%, except beside narrow peaks and in dips. Those at the Fermi level are averaged over about 0.1 eV, so beside a steep edge they take in its tail.", "The rest of the states lies in shells that aren't named, such as most elements' outer s, or in no orbital, as between the atoms. Most metals' empty p shells aren't projected on, so their neighbours' counts and shares take in part of that weight."], "structure": {"cell": {"a": 3.233, "c": 12.476}, "sites": [["Nb", "2g", 0, 0, 0.3562], ["Nb", "2h", "1/3", "2/3", 0.1707], ["Ga", "1a", 0, 0, 0], ["C", "2i", "2/3", "1/3", 0.2613], ["S", "1d", "1/3", "2/3", 0.5]], "relaxed_in": "r²SCAN", "starting_structure": "a calculated one from the Open Quantum Materials Database"}, "values": {"filled_shells": {"Nb 4d": {"electrons_per_atom": 4.1, "centre_eV": -3.72, "lower_mark_eV": -8.8, "upper_mark_eV": -0.7}, "Ga 4s": {"electrons_per_atom": 1.1, "centre_eV": -6.48, "lower_mark_eV": -8.6, "upper_mark_eV": -3.8}, "Ga 4p": {"electrons_per_atom": 2.1, "centre_eV": -2.86, "lower_mark_eV": -7.0, "upper_mark_eV": -1.1}, "C 2p": {"electrons_per_atom": 3.2, "centre_eV": -4.91, "lower_mark_eV": -6.2, "upper_mark_eV": -3.6}, "S 3p": {"electrons_per_atom": 4.5, "centre_eV": -5.9, "lower_mark_eV": -7.7, "upper_mark_eV": -3.4}}, "states_at_the_fermi_level_per_eV_per_atom": 0.33, "mean_states_per_eV_per_atom_in_ranges_from_the_fermi_level": {"−1.5 to 0 eV": 0.32, "−0.3 to 0 eV": 0.36, "0 to 0.3 eV": 0.41, "0 to 1.5 eV": 0.59}, "shares_at_the_fermi_level_percent": {"Nb 4d": 80, "C 2p": 6, "Ga 4p": 5, "S 3p": 4, "Ga 4s": 1, "the rest": 4}, "states_at_the_fermi_level_per_eV_per_atom_of_its_element": {"Nb 4d": 0.53, "Ga 4s": 0.032, "Ga 4p": 0.14, "C 2p": 0.077, "S 3p": 0.095}}, "ground_state": {"method": "r²SCAN", "program": "our DFT code", "energy_above_hull_meV_per_atom": 16, "magnetic_order": "none"}, "notes_on_the_results": {"notes": ["Within 1.5 eV of the Fermi level the density of states, per eV and atom and averaged over about 0.1 eV, is highest (0.85) at +1.45 eV. Within 1.5 eV of the Fermi level it is lowest (0.22) at −1.35 eV."]}, "run_times": {"this_property": ["Our DFT code, r²SCAN single point with density of states (8 atoms, 507 k-points, 3,174-point k-mesh for the density of states): 63 s on 4 vCPUs (AMD EPYC)."]}}